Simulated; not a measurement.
{"formula": "ZnIn", "space_group": "Pm-3m", "property": "orbital make-up of the electronic states", "method": {"name": "r²SCAN, with Löwdin's projections of the states", "program": "our DFT code", "known_error": "In our tests on 61 crystals, our DFT code and VASP agreed within 0.05 eV on a centre and 1 point on a share nine times in ten, but another choice of orbitals often changes a share by 10 to 60% of itself, and typically moves a centre by 0.1 eV, or by 0.3 for an early metal's d and 0.7 for a metal's p."}, "notes": ["Our DFT code projects the states on free atoms' orbitals, made orthogonal by Löwdin's method, and our own script averages over energy, so counts and shares are approximate.", "A shell's centre is the mean energy of the middle 80% of its filled states, over all its element's atoms, and its marks are the means around their 10% and 90% points. Its count includes its share of the bonds, so a formally empty shell has one too.", "In our tests against measurement (in arXiv:1505.05245 and arXiv:2007.11150), r²SCAN put the d states of Zn and Cd 1.6 to 3.2 eV too high.", "Energies are from the Fermi level, and states are counted down to −17 eV. A shell may have gaps between its marks, so its centre is a mean and needn't be a level. Weight in a distant band can pull a mark far out, and the centre too.", "Densities of states are of both spins, and are converged to about 5%, except beside narrow peaks and in dips. Those at the Fermi level are averaged over about 0.1 eV, so beside a steep edge they take in its tail.", "The rest of the states lies in shells that aren't named, such as most elements' outer s, or in no orbital, as between the atoms. Most metals' empty p shells aren't projected on, so their neighbours' counts and shares take in part of that weight.", "These states are calculated without spin–orbit coupling, which would split In 5p."], "structure": {"cell": {"a": 3.459}, "sites": [["Zn", "1a", 0, 0, 0], ["In", "1b", 0.5, 0.5, 0.5]], "relaxed_in": "r²SCAN", "starting_structure": "a guess, made by putting other elements into a known structure and scaling its cell"}, "values": {"filled_shells": {"Zn 3d": {"electrons_per_atom": 10.0, "centre_eV": -7.62, "lower_mark_eV": -7.9, "upper_mark_eV": -7.5}, "In 5s": {"electrons_per_atom": 1.5, "centre_eV": -4.92, "lower_mark_eV": -8.8, "upper_mark_eV": -1.1}, "In 5p": {"electrons_per_atom": 2.4, "centre_eV": -3.84, "lower_mark_eV": -8.0, "upper_mark_eV": -0.6}}, "states_at_the_fermi_level_per_eV_per_atom": 0.37, "mean_states_per_eV_per_atom_in_ranges_from_the_fermi_level": {"−1.5 to 0 eV": 0.36, "−0.3 to 0 eV": 0.39, "0 to 0.3 eV": 0.38, "0 to 1.5 eV": 0.39}, "shares_at_the_fermi_level_percent": {"In 5p": 51, "In 5s": 18, "Zn 3d": 1, "the rest": 31}, "states_at_the_fermi_level_per_eV_per_atom_of_its_element": {"Zn 3d": 0.008, "In 5s": 0.13, "In 5p": 0.38}}, "ground_state": {"method": "r²SCAN", "program": "our DFT code", "energy_above_hull_meV_per_atom": 181, "magnetic_order": "none"}, "notes_on_the_results": {"notes": ["Within 1.5 eV of the Fermi level the density of states, per eV and atom and averaged over about 0.1 eV, is highest (0.41) at +0.60 eV. Within 1.5 eV of the Fermi level it is lowest (0.34) at −1.10 eV.", "The remaining notes are on the crystal's structure and ground state.", "Another structure of this formula, one from OQMD in space group P6_3/mmc, lies 157 meV per atom below the crystal."]}, "run_times": {"this_property": ["Our DFT code, r²SCAN single point with density of states (2 atoms, 10×10×10 k-mesh, 19×19×19 k-mesh for the density of states): 13 s on 4 vCPUs (Intel Xeon)."]}}